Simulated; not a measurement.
{"formula": "Zn3BeS4", "space_group": "I-42m", "property": "barrier to an ion's migration", "of": {"ion": "Zn", "charge": 2, "mechanism": "interstitial", "path": "the easiest"}, "method": {"name": "r²SCAN in a supercell, on paths from nudged elastic bands in the learned potential PET-MAD", "program": "The DFT code, with UPET 0.3.1 and ASE 3.30 for the paths", "known_error": "For insulators' own interstitials we have compared only four barriers with measurements, and plain r²SCAN was 0.2 to 0.4 eV too low for F in three fluorites, and 0.06 for Ag in AgBr."}, "notes": ["The barrier is the least energy, above the lowest form of one isolated interstitial, at which the hops that were found join into an endless path. The energy to make the interstitial, its binding to other defects, and zero-point motion are left out.", "The supercell has 64 atoms and repeats every 10.5 Å, with the crystal's lattice held. The interstitial is made by adding Zn²⁺, against a uniform background charge, so no polaron goes with it.", "The potential's own figures and the hops' lengths come from structures that the learned potential PET-MAD relaxed and DFT didn't. The potential was trained on r²SCAN, and has no notion of charge.", "Within one search, any second potential only recalculates the energies, with no atom moved, and its figures aren't given here.", "The search follows a limited number of forms and hops, and can miss a lower path.", "Fixed settings of the search for hops, unless a run says otherwise: BFGS relaxes the defect's forms to 0.015 eV/Å or for 150 steps, whichever comes first. Each hop is first relaxed halfway along, in up to 5 of the roomiest ways past the atoms in between. Only hops that may bear on a barrier, and a few more, get a band, by one of those ways. Another way gets one only if its middle lies below that band's top, so a lower way can be missed. A band starts with 5 to 9 images between its ends, and has springs of 1 eV/Å² and the improved tangent. FIRE moves it to 0.3 eV/Å or for 25 steps, and then, with its top image climbing and looser limits for the others, to 0.04 eV/Å or for 80 steps. A band that passes a resting place is split there. A top image that hasn't settled is then moved on its own, by BFGS. A hop is given up if its ends relax to other places, if over 0.12 eV/Å is left on its top image, or if an atom jumps over 2.2 Å between images. In a larger cell BFGS relaxes each form and saddle to 0.01 eV/Å or for 110 steps, with a saddle kept from moving along its unstable mode, or along its band if none is found. It counts as lost there if its fastest atom's distance to one of its 4 nearest neighbours changes by over 0.3 Å. Any band still running 120 minutes into the search is stopped, and so is any relaxation at 180 minutes.", "Fixed settings of the denser bands in PET-MAD: up to 12 hops that still have no saddle, and may decide the easiest path or the barrier that was asked for, get such bands from two starts, and keep the lower. Those have 7 to 35 images between their ends, whatever number the run has set, and springs of 5 eV/Å². FIRE moves them whole for up to 250 steps, and only then do their top images climb, by BFGS. They are given up 220 minutes into the search, and in this potential the search's other two limits on time are 180 minutes longer than usual.", "Fixed settings of DFT's correction of a hop: it takes up to 10 quasi-Newton steps, which start from the potential's force constants and move no atom over 0.2 Å. They end once the next is predicted to change the energy by under 0.02 eV, or 0.06 after the last that is allowed, and that change is added. A saddle whose first forces reach 0.15 eV/Å (rms) is also tested by a step off it, if any step is left.", "The remaining notes are on the crystal's structure and ground state.", "The gap in r²SCAN is typically 20 to 30% too narrow, by our tests."], "caution": "Some of these results are doubtful; see the notes after them.", "values": {"barrier_eV": 0.63, "path_crosses_the_crystal": "in the ab plane", "hops_calculated_in_DFT": [{"between": "form A and form C", "length_Å": 2.26, "direction": "along ⟨221⟩", "saddle_above_the_lowest_form_eV": 0.63}, {"between": "form B and form C", "length_Å": 2.31, "direction": "along ⟨221⟩", "saddle_above_the_lowest_form_eV": 0.67}, {"between": "form C and form C", "atoms_move_by_Å": [2.3, 2.3], "saddle_above_the_lowest_form_eV": 0.76}, {"between": "form C and form C", "atoms_move_by_Å": [2.29, 2.29], "saddle_above_the_lowest_form_eV": 0.81}, {"between": "form C and form C", "atoms_move_by_Å": [2.29, 2.29], "saddle_above_the_lowest_form_eV": 0.91}], "energy_above_the_lowest_form_eV": {"form A": 0.0, "form B": 0.1, "form C": 0.51}, "neighbours_of_the_moving_ion": {"at_the_limiting_saddle": "3 S at 2.28 Å and 1 Be at 2.44 Å", "nearest_other_atom_there": "Zn at 2.49 Å", "nearest_S_there_had_they_not_moved": "2.19 to 2.26 Å"}, "by_the_learned_potential_alone": {"barrier_without_size_correction_eV": null, "energies_along_the_limiting_hop_without_size_correction_eV": [0.0, 0.19, 0.54, 0.67, 0.64, 0.49, 0.4], "limiting_hop_bows_by_Å": 0.0}}, "structure": {"cell": {"a": 5.262, "c": 10.485}, "sites": [["Zn", "2a", 0, 0, 0], ["Zn", "4d", 0, 0.5, 0.25], ["Be", "2b", 0, 0, 0.5], ["S", "8i", 0.2329, 0.2329, 0.382]], "relaxed_in": "r²SCAN", "starting_structure": "a calculated one from the Alexandria database"}, "ground_state": {"method": "r²SCAN", "program": "dft", "energy_above_hull_meV_per_atom": 12, "magnetic_order": "none"}, "notes_on_the_results": {"notes": ["As the potential relaxes it in this supercell, without DFT, the interstitial can rest in several forms. Form A is at (0.00, 0.50, 0.50), with 4 S at 2.29 Å, 2 Be at 2.73 Å and 4 Zn at 2.80 Å. Form B, which is 0.17 eV higher, is at (0.00, 0.00, 0.24), with 4 S at 2.32 Å, 1 Be at 2.80 Å and 5 Zn at 2.73 to 2.80 Å. Form C, which is 0.40 eV higher, is at (0.25, 0.25, 0.12), with 1 Be at 2.42 Å, 6 S at 2.53 to 2.75 Å and 3 Zn at 2.50 Å.", "The barrier isn't corrected for the strain between the defect and its periodic copies, which is often worth 0.1 eV. The potential's correction, from a cell of 320 atoms (19.7 Å), wasn't applied, since its energies shift there against each other by up to 0.27 eV, which is more than strain would explain, so the cell's size may matter more than usual. The potential's own barrier is about the same in both cells, at 0.67 and 0.72 eV.", "On the potential's interstitial and saddle, r²SCAN found forces of 0.10 eV/Å (rms). Relaxing them in r²SCAN moved atoms by up to 0.20 Å. That took 1 step for the interstitial and 1 step for the saddle.", "Of 7 candidate hops, the potential has a finished band for each. With no correction for the cell's size, it has the limiting hop's top at 0.67 eV. The lowest hops that this calculation left to the potential are one from form B to form C, of 2.26 Å along ⟨221⟩, with its top at 0.72 eV; one from form C to form C, in which 2 atoms move together, by 2.30 and 2.30 Å, at 0.79 eV.", "Joining hops into one network in all three directions takes 0.68 eV, by a calculation that rests partly on structures which only the potential relaxed.", "The potential's own barrier has no value, since the interstitial's forms shift against each other by 0.27 eV between supercells of 64 and 320 atoms. Taken as they stand, its energies give 0.67 eV in this supercell."]}, "run_times": {"this_property": ["The learned potential PET-MAD, relaxations and nudged elastic bands for an interstitial's hops, then single points of the smaller cell in PET-OMat (65 atoms, at least 7 paths, minima and saddles relaxed again with 321 atoms): 3.9 min on 16 vCPUs (AMD EPYC).", "The learned potential PET-MAD, finite-difference Hessian to precondition DFT's steps, 8 runs (65 atoms): 36 to 42 s each on 4 vCPUs (Intel Xeon), summing to 5.1 min.", "r²SCAN single point, 20 runs (65 atoms, 1 k-point, charged cell): 12 to 22 s each on 4 vCPUs (AMD EPYC), summing to 6.1 min.", "Together these used 1.8 vCPU-hours."]}}